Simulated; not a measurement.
{"material": "amorphous Zn₀.₇Zr₀.₃O₀.₇₉N₀.₃₄ on GaN", "family": "amorphous insulators on GaN and silicon carbide", "design": {"channel": "GaN", "host": "Zn", "guest": "Zr", "share": 0.3, "nitrogen": 0.3}, "what": "one cell of amorphous Zn₀.₇Zr₀.₃O₀.₇₉N₀.₃₄", "formula": "Zn42Zr18N20O48", "method": "Quenched from the melt with the learned potential PET-MAD, which also gave the vibrations, and relaxed with its cell in r²SCAN (our DFT code). The gap with vibrations is from one snapshot, so its difference from the gap at rest is noisy. A gap is at Γ. It passes over one filled level for every 20 anions, and up to as many empty ones that are spread over fewer than ten atoms. The optical permittivity is from r²SCAN in VASP.", "check_against_measurements": {"summary": "Barriers for holes were compared with 18 photoemission values from three groups, mostly of simple oxides on GaN. A change of insulator within one group's values was 0.63 eV off, against 1.03 eV for predicting no change, but among the metal oxides alone it was hardly better than predicting no change. Barriers for electrons failed the same check (1.6 eV off, no better than no change), and oxynitrides, the interface's own dipole and the other properties are unchecked.", "properties": {"barrier for holes": {"bar": "missed, with an error in a change of 0.63 eV, where 0.5 was allowed and predicting no change gives 1.03", "least_change_taken_as_resolved": "0.65 eV"}}, "failed": {"barrier for electrons": "an error in a change of 1.63 eV, against a bar of 0.50 and 1.60 for predicting no change"}}, "known_limit": "Against 12 measured cases on GaN and SiC, ten of this method's conduction edges were within about 0.8 eV, as often high as low. MgO's was about 3 eV too low, and that of an oxide of Al and Ti 1.5 eV too high. So a change in the barrier for electrons between insulators was no better than predicting none.", "caveats": ["By our own rule, a cell is partly crystallised if its cations' strongest Bragg peak is over half a perfect crystal's. Glassy ones have 0.15 to 0.4 of it, and some lie between.", "The hybrid's gaps of these glasses can miss those of real films by about 2 eV either way. Silica's is 9.9 eV against a measured 8.9 (Afanas'ev and Stesmans, 2000), and MgO's barriers on GaN are 2.3 eV for holes and 0.1 for electrons, against a measured 1.2 and 2.8 (Supardan and colleagues, 2019)."], "quench_ps": 14.4, "partly_crystallised": false, "density_g_cm3": 5.454, "optical_permittivity_zz": 5.045, "gap_ev": {"r2scan": 2.18, "hse06": 3.121, "dielectric_dependent_pbe0": 3.423, "dielectric_dependent_pbe0_with_vibrations": 3.143}, "cations": {"Zn": {"anions_around": 3.762, "median_bond_angstrom": 1.987}, "Zr": {"anions_around": 5.778, "median_bond_angstrom": 2.139}}, "largest_force_left_ev_angstrom": 0.019, "structure_from_learned_potential": {"lattice_angstrom": [[11.821, 0.0, 0.0], [0.0, 11.821, 0.0], [0.0, 0.0, 11.821]], "sites_fractional": [["O", 0.4459, 0.8812, 0.0046], ["Zr", 0.1781, 0.2868, 0.192], ["O", 0.8555, 0.1188, 0.9317], ["Zn", 0.2889, 0.5004, 0.326], ["O", 0.0151, 0.3025, 0.8256], ["O", 0.6316, 0.5827, 0.8171], ["O", 0.0267, 0.5602, 0.9068], ["O", 0.9089, 0.9574, 0.5017], ["Zn", 0.8965, 0.0229, 0.7683], ["Zn", 0.1113, 0.4436, 0.8135], ["O", 0.3687, 0.5353, 0.7083], ["O", 0.7531, 0.9403, 0.279], ["O", 0.5476, 0.5177, 0.0685], ["N", 0.0894, 0.6455, 0.1317], ["Zr", 0.4643, 0.3605, 0.0998], ["O", 0.1624, 0.6874, 0.7183], ["Zn", 0.63, 0.0224, 0.1954], ["N", 0.1312, 0.3354, 0.3605], ["Zn", 0.8271, 0.819, 0.5904], ["Zn", 0.7859, 0.5358, 0.32], ["Zn", 0.731, 0.1812, 0.6995], ["Zn", 0.4654, 0.3331, 0.3732], ["Zr", 0.4836, 0.6834, 0.7154], ["Zn", 0.9548, 0.1784, 0.1912], ["Zn", 0.6331, 0.8, 0.3337], ["Zn", 0.1409, 0.0957, 0.6855], ["O", 0.0928, 0.1464, 0.5385], ["Zn", 0.7443, 0.7723, 0.0929], ["Zr", 0.9306, 0.9415, 0.2418], ["Zn", 0.6537, 0.652, 0.4927], ["O", 0.7457, 0.3428, 0.6708], ["O", 0.4671, 0.7542, 0.3247], ["O", 0.8962, 0.172, 0.6766], ["N", 0.0518, 0.0339, 0.8161], ["Zn", 0.1476, 0.5088, 0.0485], ["O", 0.5018, 0.0402, 0.5617], ["O", 0.7306, 0.0929, 0.5374], ["O", 0.7031, 0.8474, 0.9358], ["O", 0.5904, 0.268, 0.1476], ["Zn", 0.974, 0.3782, 0.3531], ["Zr", 0.5084, 0.6051, 0.2116], ["O", 0.4997, 0.2858, 0.6414], ["N", 0.2188, 0.6348, 0.4047], ["N", 0.1567, 0.825, 0.9666], ["Zn", 0.3524, 0.2124, 0.5928], ["Zn", 0.3275, 0.5496, 0.8726], ["Zn", 0.2974, 0.8845, 0.611], ["Zn", 0.6224, 0.4595, 0.9294], ["O", 0.3421, 0.245, 0.1337], ["Zn", 0.7047, 0.5052, 0.6853], ["N", 0.2898, 0.1862, 0.7391], ["O", 0.2068, 0.1108, 0.2674], ["O", 0.5666, 0.5673, 0.6024], ["Zr", 0.081, 0.6725, 0.3049], ["N", 0.6734, 0.8226, 0.5076], ["Zr", 0.9259, 0.1275, 0.5028], ["O", 0.9042, 0.3136, 0.5005], ["O", 0.8347, 0.3953, 0.2639], ["Zr", 0.9267, 0.3509, 0.6777], ["Zn", 0.1497, 0.3958, 0.5118], ["O", 0.8665, 0.5096, 0.747], ["Zn", 0.4274, 0.0237, 0.4155], ["Zn", 0.1946, 0.1863, 0.4148], ["Zn", 0.5827, 0.176, 0.5105], ["O", 0.1341, 0.9143, 0.6207], ["N", 0.6578, 0.0444, 0.0383], ["Zr", 0.4959, 0.2046, 0.8011], ["O", 0.7863, 0.9249, 0.7102], ["Zn", 0.3408, 0.7548, 0.4236], ["O", 0.2629, 0.8959, 0.1741], ["O", 0.3651, 0.2009, 0.434], ["N", 0.0518, 0.8465, 0.3307], ["N", 0.03, 0.2888, 0.0929], ["O", 0.6024, 0.7756, 0.163], ["O", 0.2302, 0.4438, 0.1731], ["Zn", 0.3238, 0.8169, 0.9133], ["O", 0.7719, 0.5267, 0.5077], ["N", 0.8919, 0.8468, 0.0953], ["N", 0.6252, 0.09, 0.7809], ["Zn", 0.3678, 0.1057, 0.2066], ["Zn", 0.8129, 0.9705, 0.0052], ["Zr", 0.0002, 0.6327, 0.7255], ["O", 0.6554, 0.6223, 0.3222], ["Zn", 0.8822, 0.3658, 0.1079], ["O", 0.8244, 0.6446, 0.9927], ["O", 0.3001, 0.9216, 0.4407], ["N", 0.4426, 0.4538, 0.2664], ["O", 0.4037, 0.6845, 0.8668], ["Zr", 0.0231, 0.1706, 0.9411], ["Zn", 0.2639, 0.3027, 0.8404], ["Zn", 0.7056, 0.2748, 0.2739], ["O", 0.3138, 0.4453, 0.5108], ["Zn", 0.2842, 0.0654, 0.8643], ["O", 0.0106, 0.0355, 0.1201], ["Zn", 0.223, 0.7379, 0.0998], ["Zn", 0.7105, 0.7023, 0.8818], ["Zn", 0.7492, 0.9629, 0.4377], ["O", 0.3723, 0.6848, 0.1381], ["O", 0.7796, 0.3826, 0.9786], ["N", 0.4818, 0.0063, 0.2603], ["Zn", 0.1542, 0.9699, 0.0594], ["Zn", 0.0407, 0.851, 0.5023], ["Zr", 0.5676, 0.9624, 0.9128], ["N", 0.6209, 0.2935, 0.4092], ["Zn", 0.9208, 0.5884, 0.5069], ["N", 0.9558, 0.7228, 0.5836], ["N", 0.5488, 0.3101, 0.9276], ["Zr", 0.4341, 0.8533, 0.1732], ["Zr", 0.9895, 0.7277, 0.0042], ["O", 0.2888, 0.9181, 0.7832], ["Zn", 0.4562, 0.4379, 0.6011], ["Zr", 0.696, 0.2108, 0.009], ["O", 0.7955, 0.2067, 0.1519], ["O", 0.931, 0.1071, 0.3317], ["Zr", 0.6278, 0.9496, 0.6437], ["Zn", 0.7341, 0.3641, 0.4976], ["O", 0.1845, 0.1192, 0.9851], ["O", 0.4392, 0.0844, 0.9075], ["Zn", 0.8696, 0.5021, 0.9182], ["Zn", 0.1898, 0.9476, 0.318], ["Zr", 0.114, 0.8712, 0.7927], ["O", 0.9711, 0.7716, 0.8295], ["N", 0.0714, 0.4686, 0.64], ["O", 0.5491, 0.8464, 0.7545], ["Zr", 0.2543, 0.6043, 0.5912], ["O", 0.9559, 0.5647, 0.3512], ["N", 0.3705, 0.7344, 0.5925], ["N", 0.2375, 0.4322, 0.9231]]}, "structure_after_r2scan": {"lattice_angstrom": [[11.956, 0.099, 0.035], [0.099, 11.746, -0.243], [0.035, -0.243, 11.791]], "sites_fractional": [["O", 0.4486, 0.8847, 0.0058], ["Zr", 0.1742, 0.2818, 0.1913], ["O", 0.8609, 0.1153, 0.9344], ["Zn", 0.2942, 0.5014, 0.3294], ["O", 0.0125, 0.3112, 0.8257], ["O", 0.6281, 0.5804, 0.8187], ["O", 0.0227, 0.5654, 0.9003], ["O", 0.9047, 0.9495, 0.4737], ["Zn", 0.8956, 0.0246, 0.7738], ["Zn", 0.1136, 0.4482, 0.812], ["O", 0.3701, 0.5378, 0.7078], ["O", 0.7466, 0.9365, 0.2783], ["O", 0.5466, 0.5133, 0.0684], ["N", 0.0946, 0.6498, 0.1252], ["Zr", 0.4677, 0.3551, 0.0991], ["O", 0.1596, 0.6867, 0.7181], ["Zn", 0.6278, 0.0225, 0.1965], ["N", 0.1244, 0.3285, 0.3627], ["Zn", 0.8278, 0.8183, 0.5801], ["Zn", 0.7886, 0.5398, 0.3148], ["Zn", 0.7325, 0.1844, 0.702], ["Zn", 0.4692, 0.3335, 0.3712], ["Zr", 0.4838, 0.6851, 0.7172], ["Zn", 0.9511, 0.1695, 0.1851], ["Zn", 0.6322, 0.7985, 0.3321], ["Zn", 0.1387, 0.0915, 0.6809], ["O", 0.0885, 0.1351, 0.5328], ["Zn", 0.7459, 0.7723, 0.0963], ["Zr", 0.9302, 0.9382, 0.2586], ["Zn", 0.6501, 0.6503, 0.4912], ["O", 0.7445, 0.3447, 0.6697], ["O", 0.4676, 0.7571, 0.3252], ["O", 0.8969, 0.173, 0.6786], ["N", 0.0521, 0.036, 0.8133], ["Zn", 0.16, 0.5112, 0.0528], ["O", 0.5062, 0.0425, 0.5661], ["O", 0.73, 0.0935, 0.5427], ["O", 0.705, 0.8459, 0.9341], ["O", 0.5933, 0.2656, 0.146], ["Zn", 0.968, 0.3564, 0.3536], ["Zr", 0.5074, 0.6032, 0.2118], ["O", 0.4962, 0.2846, 0.6438], ["N", 0.2196, 0.6365, 0.4088], ["N", 0.1572, 0.8295, 0.9659], ["Zn", 0.352, 0.2086, 0.5934], ["Zn", 0.3307, 0.5535, 0.8735], ["Zn", 0.2973, 0.8883, 0.6128], ["Zn", 0.6244, 0.4572, 0.9287], ["O", 0.3422, 0.2473, 0.135], ["Zn", 0.7033, 0.5076, 0.6829], ["N", 0.2843, 0.1816, 0.7358], ["O", 0.2114, 0.1116, 0.267], ["O", 0.5656, 0.5663, 0.6004], ["Zr", 0.0864, 0.6698, 0.3006], ["N", 0.6728, 0.8226, 0.5069], ["Zr", 0.9229, 0.1221, 0.5043], ["O", 0.9018, 0.3081, 0.5018], ["O", 0.8353, 0.3915, 0.2688], ["Zr", 0.9245, 0.3532, 0.6773], ["Zn", 0.148, 0.3995, 0.5098], ["O", 0.8634, 0.5147, 0.7454], ["Zn", 0.4296, 0.023, 0.4185], ["Zn", 0.1948, 0.1855, 0.418], ["Zn", 0.5828, 0.1784, 0.5131], ["O", 0.1336, 0.9109, 0.6209], ["N", 0.6587, 0.0438, 0.0406], ["Zr", 0.4973, 0.2017, 0.8008], ["O", 0.7905, 0.9291, 0.7029], ["Zn", 0.3415, 0.7561, 0.4243], ["O", 0.2673, 0.8983, 0.1733], ["O", 0.3657, 0.1994, 0.4344], ["N", 0.0625, 0.8431, 0.3308], ["N", 0.0258, 0.2835, 0.0939], ["O", 0.6014, 0.7705, 0.1598], ["O", 0.2155, 0.4431, 0.1872], ["Zn", 0.3225, 0.8261, 0.9155], ["O", 0.7731, 0.527, 0.5061], ["N", 0.8905, 0.8476, 0.1023], ["N", 0.6339, 0.0949, 0.7915], ["Zn", 0.3699, 0.1105, 0.2125], ["Zn", 0.8127, 0.9676, 0.0118], ["Zr", 0.9978, 0.6322, 0.7236], ["O", 0.6535, 0.6203, 0.3207], ["Zn", 0.8778, 0.3608, 0.1077], ["O", 0.8271, 0.6447, 0.9938], ["O", 0.3021, 0.9263, 0.4454], ["N", 0.4428, 0.4528, 0.2663], ["O", 0.4031, 0.6903, 0.8671], ["Zr", 0.023, 0.1788, 0.9325], ["Zn", 0.2648, 0.3055, 0.8351], ["Zn", 0.7074, 0.2683, 0.2723], ["O", 0.3129, 0.4456, 0.5089], ["Zn", 0.2822, 0.0695, 0.867], ["O", 0.0208, 0.0227, 0.1478], ["Zn", 0.2249, 0.7437, 0.0968], ["Zn", 0.7135, 0.696, 0.885], ["Zn", 0.7392, 0.9657, 0.4354], ["O", 0.3726, 0.6835, 0.1384], ["O", 0.7804, 0.3814, 0.9749], ["N", 0.4817, 0.0069, 0.2616], ["Zn", 0.1557, 0.9761, 0.0644], ["Zn", 0.0435, 0.8458, 0.501], ["Zr", 0.5689, 0.9604, 0.915], ["N", 0.6212, 0.2891, 0.4084], ["Zn", 0.9169, 0.5949, 0.4981], ["N", 0.958, 0.7246, 0.585], ["N", 0.5482, 0.3082, 0.9288], ["Zr", 0.4358, 0.852, 0.1726], ["Zr", 0.9915, 0.7306, 0.0035], ["O", 0.2859, 0.9193, 0.784], ["Zn", 0.455, 0.4361, 0.5997], ["Zr", 0.6965, 0.206, 0.0017], ["O", 0.7964, 0.2073, 0.1439], ["O", 0.9153, 0.1158, 0.3328], ["Zr", 0.6315, 0.95, 0.6446], ["Zn", 0.7351, 0.3633, 0.4944], ["O", 0.1793, 0.1243, 0.9883], ["O", 0.4384, 0.0822, 0.9015], ["Zn", 0.8728, 0.4986, 0.9187], ["Zn", 0.1935, 0.948, 0.3194], ["Zr", 0.1134, 0.8699, 0.7934], ["O", 0.9718, 0.7767, 0.832], ["N", 0.0687, 0.4651, 0.6425], ["O", 0.5528, 0.8488, 0.7534], ["Zr", 0.2583, 0.6091, 0.5915], ["O", 0.9466, 0.5867, 0.3393], ["N", 0.3734, 0.7364, 0.5939], ["N", 0.2394, 0.4377, 0.9212]]}, "run_times": ["r²SCAN and HSE06 on the channel's crystal in our DFT code (4 atoms): 11 s on 16 vCPUs (Intel Xeon).", "melt, quench and vibrations of the glass with PET-MAD, 6 runs (128 atoms): 3,413 to 4,188 s each on 4 vCPUs (AMD EPYC).", "r²SCAN relaxation of the glass in our DFT code, 6 runs (128 atoms): 223 to 521 s each on 16 vCPUs (AMD EPYC).", "levels of the glass in our DFT code, once with HSE06 and twice with dielectric-dependent PBE0, 6 runs (128 atoms): 466 to 621 s each on 16 vCPUs (AMD EPYC).", "melt and quench of the insulator on the channel with PET-MAD, 10 runs (310 atoms): 1,434 to 2,290 s each on 16 vCPUs (AMD EPYC).", "r²SCAN relaxation of the stack in our DFT code, 10 runs (400 atoms): 517 to 1,335 s each on 16 vCPUs (AMD EPYC, Intel Xeon)."]}